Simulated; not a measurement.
{"formula": "LaN", "space_group": "Fm-3m", "property": "orbital make-up of the electronic states", "method": {"name": "r²SCAN, with Löwdin's projections of the states", "program": "our DFT code", "known_error": "In our tests on 61 crystals, our DFT code and VASP agreed within 0.05 eV on a centre and 1 point on a share nine times in ten, but another choice of orbitals often changes a share by 10 to 60% of itself, and typically moves a centre by 0.1 eV, or by 0.3 for an early metal's d and 0.7 for a metal's p."}, "notes": ["Our DFT code projects the states on free atoms' orbitals, made orthogonal by Löwdin's method, and our own script averages over energy, so counts and shares are approximate.", "A shell's centre is the mean energy of the middle 80% of its filled states, over all its element's atoms, and its marks are the means around their 10% and 90% points. Its count includes its share of the bonds, so a formally empty shell has one too.", "What a shell has below the lowest energy that is counted, as in the 2s bands of N, O and F, is left out, so its count can be short.", "Energies are from the valence-band top, and states are counted down to −12 eV. A shell may have gaps between its marks, so its centre is a mean and needn't be a level. Weight in a distant band can pull a mark far out, and the centre too.", "The shares of the highest filled and the lowest empty state are means over any states that are degenerate with them. Those within 0.3 eV can differ, since a flatter band nearby can outweigh that state.", "The rest of the states lies in shells that aren't named, such as most elements' outer s, or in no orbital, as between the atoms. Most metals' empty p shells aren't projected on, so their neighbours' counts and shares take in part of that weight.", "The d shell of La is wide enough to take in part of the neighbours' states, so its weight in the filled states can be too high.", "The f shell of La is empty in the free atom, so its count is mixed in from other states, and its weight in the filled states depends much on the projection.", "r²SCAN puts the empty f levels of La too low, so their share of the lowest empty states can be too high."], "caution": "The crystal's structure or ground state is in some doubt; see the notes after the results.", "structure": {"cell": {"a": 5.305}, "sites": [["La", "4a", 0, 0, 0], ["N", "4b", 0.5, 0.5, 0.5]], "relaxed_in": "r²SCAN", "starting_structure": "a measured one from the Crystallography Open Database"}, "values": {"filled_shells": {"La 5d": {"electrons_per_atom": 1.5, "centre_eV": -1.65, "lower_mark_eV": -6.6, "upper_mark_eV": -0.7}, "La 4f": {"electrons_per_atom": 0.2, "centre_eV": -1.21, "lower_mark_eV": -5.1, "upper_mark_eV": -0.5}, "N 2p": {"electrons_per_atom": 4.0, "centre_eV": -1.32, "lower_mark_eV": -2.2, "upper_mark_eV": -0.5}}, "shares_within_0.3_eV_of_the_valence_band_top_percent": {"N 2p": 81, "La 5d": 7, "La 4f": 1, "the rest": 11}, "shares_within_0.3_eV_of_the_conduction_band_bottom_percent": {"La 5d": 87, "N 2p": 9, "La 4f": 3, "the rest": 1}, "shares_of_the_highest_filled_state_percent": {"N 2p": 88, "the rest": 12}, "shares_of_the_lowest_empty_state_percent": {"La 5d": 100}}, "ground_state": {"method": "r²SCAN", "program": "our DFT code", "energy_above_hull_meV_per_atom": 0, "magnetic_order": "none"}, "notes_on_the_results": {"notes": ["The remaining notes are on the crystal's structure and ground state.", "Learned potentials relaxed some other structures of this formula and put them higher, and DFT didn't calculate them, so one may still be lower.", "In r²SCAN, a gap as narrow as this crystal's is often half the real one, or less."]}, "run_times": {"this_property": ["Our DFT code, r²SCAN single point with density of states (2 atoms, 10×10×10 k-mesh, 18×18×18 k-mesh for the density of states): 3 s on 4 vCPUs (AMD EPYC)."]}}